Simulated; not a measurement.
{"formula": "YIr3", "space_group": "R-3m", "property": "surface energy and work function", "of": {"face": "(1 0 -1 1)", "terminations": ["Y, with Ir at 0.38 Å beneath it as cut", "Ir, with Y at 0.25 Å beneath it as cut"]}, "method": {"name": "r²SCAN on a slab", "program": "dft", "known_error": "In our r²SCAN tests, work functions were 0.2 eV too low on average and up to 0.7 (37 faces of 16 crystals), and five elements' mean surface energies within 21% of measurement; compounds' are untested."}, "notes": ["The surface stress is rough: in our test on one face of a metal, it went from 0.8 to 1.9 N/m with the mesh and the thickness.", "The slab's two sides differ, so its energy and stress are their means, and any pair of numbers is in the order of the terminations.", "The slab is bare and stoichiometric. A learned potential (PET-OMat) chose its cut and starting positions, from which r²SCAN relaxed it, with its middle held. A reconstruction may have been missed, and no other thickness was tried.", "The values leave out spin–orbit coupling.", "The remaining notes are on the crystal's structure and ground state.", "A real form can lie above another if it is made at high pressure or temperature. DFT can also misrank two forms, as r²SCAN puts rutile above anatase, and hcp Co above bcc."], "caution": "The crystal's structure or ground state is in some doubt; see the notes after the results.", "values": {"mean_surface_energy_J_per_m2": 2.13, "work_function_eV": [3.13, 3.73], "mean_tensile_surface_stress_averaged_over_directions_N_per_m": 3.1, "outer_atoms_move_out_from_slab_middle_A": [{"Y": -0.42}, {"Ir": -0.12}]}, "structure": {"cell": {"a": 5.276, "c": 26.2}, "sites": [["Y", "3a", 0, 0, 0], ["Y", "6c", 0, 0, 0.1391], ["Ir", "3b", 0, 0, 0.5], ["Ir", "6c", 0, 0, 0.3325], ["Ir", "18h", 0.1658, 0.8342, 0.4151]], "relaxed_in": "r²SCAN", "starting_structure": "a calculated one from the Materials Project", "slab": {"atoms": 36, "thickness_A": 13.5, "surface_cell": {"a": 5.28, "b": 9.25, "gamma": 106.6}}}, "ground_state": {"method": "r²SCAN", "program": "dft", "energy_above_hull_meV_per_atom": 12, "magnetic_order": "none"}, "notes_on_the_results": {"notes": ["The cut breaks 36.3 Y–Ir (3.04 to 3.40 Å), 15.0 Ir–Ir (2.61 to 3.05 Å) and 6.4 Y–Y (3.37 to 3.64 Å) bonds per nm², for the two new faces together.", "Another cut of this face gives 2.13 J/m².", "The remaining notes are on the crystal's structure and ground state.", "Another structure of this formula, one built by analogy with a form of YRh₃, in space group P6_3/mmc, lies 8 meV per atom below the crystal."]}, "run_times": {"this_property": ["The learned potential PET-OMat, first guess at the structure, which DFT may not use (12 atoms): 12 s on 4 vCPUs (Intel Xeon).", "The learned potential PET-OMat, screening and relaxations of candidate slabs, 3 runs (at most 112 atoms): from 71 s (1 face) to 7.9 min (13 faces) on 16 vCPUs, summing to 11 min.", "r²SCAN relaxation in a fixed cell (24 atoms, 49 k-points, cell with vacuum, 4 steps): 64 s on 4 vCPUs (Intel Xeon 6975P-C).", "r²SCAN relaxation in a fixed cell, 4 runs (cell with vacuum): from 54 s (48 atoms, 28 k-points, 6 steps) to 3.9 min (72 atoms, 21 k-points, 6 steps) on 16 vCPUs, summing to 6.7 min.", "r²SCAN single point, 7 runs: from 1.7 min (24 atoms, 121 k-points, cell with vacuum) to 9.1 min (24 atoms, 660 k-points) on 4 vCPUs, summing to 30 min.", "r²SCAN single point, 3 runs: from 64 s (12 atoms, 990 k-points) to 4.0 min (36 atoms, 66 k-points, cell with vacuum) on 16 vCPUs (Intel Xeon), summing to 8.5 min.", "Together these used 9.0 vCPU-hours.", "These runs were for 5 cuts of its faces together."]}}